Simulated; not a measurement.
{"formula": "PdAuO2", "space_group": "C2/m", "property": "Mössbauer parameters", "of": {"nucleus": "197Au"}, "method": {"name": "r²SCAN", "program": "dft", "known_error": "Those of linear gold(I) were 11 to 38% too small, and those of square-planar gold(III) up to 1.9 mm/s off, most of all where the measured one is near zero."}, "notes": ["Spin–orbit coupling is left out, which can move the gradients at and beside Au. In our tests it moved some heavy elements' by next to nothing, and Bi's in Bi₂Se₃ by over half."], "caution": "The crystal's structure or ground state is in some doubt; see the notes after the results.", "values": {"sites": {"Au": {"isomer_shift_mm_per_s": null, "quadrupole_splitting_mm_per_s": -2.51, "Vzz_1e21_V_per_m2": -23.7, "asymmetry": 0.03, "Vzz_axis": "towards a neighbouring O"}}}, "structure": {"cell": {"a": 12.44, "b": 3.043, "c": 6.188, "beta": 108.71}, "sites": [["Pd", "2a", 0, 0, 0], ["Pd", "2d", 0, 0.5, 0.5], ["Au", "4i", 0.2331, 0, 0.7858], ["O", "4i", 0.0601, 0, 0.7252], ["O", "4i", 0.4003, 0, 0.8366]], "relaxed_in": "r²SCAN", "starting_structure": "a calculated one from the Materials Project"}, "ground_state": {"method": "r²SCAN", "program": "dft", "energy_above_hull_meV_per_atom": 41, "magnetic_order": "none"}, "notes_on_the_results": {"notes": ["The parameters are for atoms at rest. Velocities are for the γ ray of 77.3 keV. The splitting has the sign of eQVzz, for the ground level's tabulated quadrupole moment Q of +547 mb (Stone, IAEA, INDC(NDS)-0833, 2021).", "At Au the isomer shift comes out as +0.60 mm/s.", "By Löwdin's projections in the DFT code, Au's d orbitals hold 9.50 electrons, and dxy + dx²−y² − (dxz + dyz)/2 − dz² is +0.39, with z along the axis of Vzz. These counts move charge from anions to cations, so they compare only between sites with like neighbours, and to about 0.03 electron. A positive imbalance makes Vzz more positive, but uneven p orbitals, which aren't counted, often outweigh it.", "The isomer shift is against a source in Pt, from the density at the nucleus by a straight line that is fitted to the measured shifts of 12 sites. It misses those by nearly a fifth of their range, so the shift isn't given as a value.", "The remaining notes are on the crystal's structure and ground state.", "Learned potentials relaxed some other structures of this formula and put them higher, and DFT didn't calculate them, so one may still be lower.", "The ground state's bands, in r²SCAN, touch or overlap only slightly, and that functional can close a real gap.", "Spin–orbit coupling takes the ground state's density of states at the Fermi level from 0.10 to 0.13 per eV per atom."]}, "run_times": {"this_property": ["r²SCAN single point with electric field gradients (8 atoms, 3,900 k-points): 50 s on 16 vCPUs (Intel Xeon).", "r²SCAN single point with electric field gradients on a coarser k-mesh as a check (8 atoms, 1,800 k-points): 36 s on 4 vCPUs (Intel Xeon).", "r²SCAN single point (8 atoms, 864 k-points): 16 s on 16 vCPUs (AMD EPYC).", "Together these used 20 vCPU-minutes."]}}